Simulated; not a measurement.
{"formula": "RbInS2", "space_group": "C2/c", "property": "relaxed structure and ground state", "method": {"name": "PBE", "program": "VASP 6.6.1", "in_general": "The crystal is relaxed with density functional theory in VASP, a plane-wave PAW code, using PBE, a GGA functional, with spin. DFT starts from a learned potential's guess (PET-MAD or PET-OMat) where that lies near the starting structure, and from the starting structure too where the guess goes far. A few collinear magnetic orders are tried wherever a moment survives, and the relaxation keeps the starting symmetry unless such an order lowers it. All this is at 0 K, for perfectly ordered crystals, without zero-point energy, spin–orbit coupling, a Hubbard U or long-range dispersion forces. VASP gives the energies, forces and stresses, and our own optimiser moves the atoms and the cell, with the stress corrected for the finite cutoff."}, "structure": {"cell": {"a": 11.314, "b": 11.314, "c": 15.86, "beta": 100.3}, "sites": [["Rb", "8f", 0.0353, 0.1876, 0.388], ["Rb", "8f", 0.2153, 0.4384, 0.1127], ["In", "8f", 0.1017, 0.1888, 0.6607], ["In", "8f", 0.1461, 0.4365, 0.8398], ["S", "4e", 0, 0.4298, 0.25], ["S", "4e", 0, 0.9451, 0.25], ["S", "8f", 0.0457, 0.3131, 0.9367], ["S", "8f", 0.2044, 0.0633, 0.5656], ["S", "8f", 0.2422, 0.1877, 0.2493]], "relaxed_in": "PBE", "starting_structure": "a measured one from the Crystallography Open Database", "before_relaxation": {"space_group": "C2/c", "cell": {"a": 11.065, "b": 11.064, "c": 15.58, "beta": 100.24}, "sites": [["Rb", "8f", 0.0349, 0.1875, 0.3878], ["Rb", "8f", 0.2155, 0.4381, 0.1122], ["In", "8f", 0.1018, 0.1883, 0.6598], ["In", "8f", 0.1467, 0.4367, 0.8404], ["S", "4e", 0, 0.4285, 0.25], ["S", "4e", 0, 0.9464, 0.25], ["S", "8f", 0.0467, 0.3128, 0.938], ["S", "8f", 0.2034, 0.0625, 0.5638], ["S", "8f", 0.2412, 0.1878, 0.2498]]}}, "values": {"volume_Å3_per_atom": 31.21, "density_g_per_cm3": 3.52, "formation_energy_eV_per_atom": -0.961, "band_gap_eV": 2.08, "least_direct_gap_eV": 2.08, "magnetic_order": "none"}, "measured": ["Measured at an unlisted temperature: a = 11.065 Å, b = 11.064 Å, c = 15.580 Å and β = 100.24° (Huang et al., Journal of Solid State Chemistry 178, 2128, 2005; COD 1535651). The relaxed volume is 6.4% larger. In the measured cell, the relaxed fractional coordinates put every atom within 0.03 Å of its measured place."], "notes_on_the_results": {"notes": ["Relaxed RbInS₂: space group C2/c, 32 atoms in the primitive cell, 31.21 Å³ per atom, 3.52 g/cm³", "Neighbours: Rb1 has 8 S (6 at 3.39 to 3.49 and 2 at 4.05 to 4.08 Å) and 2 Rb at 3.99 and 4.01 Å. Rb2 has 8 S (6 at 3.40 to 3.55 and 2 at 4.05 to 4.10 Å), 2 Rb at 3.99 and 4.01 Å and 2 In at 4.07 and 4.08 Å. In1 and In2 have 4 S at 2.49 to 2.50 Å [InS₄ tetrahedron]. S1, S2 and S5 have 2 In at 2.49 Å (105° apart) and 4 Rb at 3.49 to 3.55 Å. S3 and S4 have 2 In at 2.50 Å (105 to 108° apart) and 4 Rb (2 at 3.39 to 3.43 and 2 at 4.05 to 4.10 Å). The shortest In–In distance is 3.96 Å.", "Formation energy: −0.961 eV per atom, from bcc Rb (space group Im-3m), tetragonal In (space group I4/mmm) and orthorhombic S₈ (space group Fddd).", "Magnetism: no moments survive from a start with parallel spins.", "Band gap (PBE): 2.08 eV, direct, at Γ. The valence bands are as high at a point near k = (0.14, 0.14, 0.02), to within 0.01 eV. Here k is in the reciprocal axes of the conventional cell."]}, "run_times": {"this_calculation": ["The learned potential PET-MAD, first guess at the structure, which DFT may not use (32 atoms): 13 s on 4 vCPUs (AMD EPYC).", "VASP, PBE single point, 2 runs (32 atoms): 5.0 min (24 k-points) and 23 min (9 k-points, spin-polarised, light settings) on 32 vCPUs (AMD EPYC).", "The learned potential PET-OMat, finite-difference Hessian to precondition DFT's relaxation (32 atoms): 13 s on 4 vCPUs (Intel Xeon).", "VASP, PBE relaxation (32 atoms, 9 k-points, 5 steps): 7.6 min on 32 vCPUs (AMD EPYC).", "VASP, PBE single point with band energies (32 atoms, 12 k-points, bands at 71 k-points): 54 min on 32 vCPUs (AMD EPYC).", "Together these used 48 vCPU-hours."]}}